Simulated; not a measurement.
{"formula": "CsAgBr2", "space_group": "Cmcm", "property": "effective masses", "method": {"name": "r²SCAN+rVV10 without spin–orbit coupling or phonons, as the bare bands' conductivity masses, averaged over each edge's carriers at 300 K", "program": "The DFT code and BoltzTraP2 26.3.1", "known_error": "In our tests against HSE06 with spin–orbit coupling, r²SCAN's mean masses were 8% off for the electrons of 12 semiconductors and 13% off for the holes of nine, which were mostly too light."}, "notes": ["A carrier's mass is the harmonic mean over directions.", "The distance to the next band is the least at one k-point, among the states within 0.1 eV of the edge.", "Spin–orbit coupling splits a degenerate valence top, and can make the holes' density-of-states mass lighter.", "Coordinates of k are in the reciprocal axes of the conventional cell.", "The remaining notes are on the crystal's structure and ground state.", "r²SCAN+rVV10 puts Cu's and Ag's filled d levels too high, so such a compound's gap is typically 1 to 2 eV too narrow, and can close."], "values": {"electron_mass_mₑ": 0.34, "electron_masses_by_direction_mₑ": {"along a": 0.32, "along b": 0.35, "along c": 0.36}, "electron_density_of_states_mass_mₑ": 0.33, "effective_density_of_conduction_states_at_300_K_per_cm3": 4.8e+18, "conduction_bottom_at": "Γ", "distance_to_the_next_conduction_band_eV": 0.91, "hole_mass_mₑ": 1.1, "hole_masses_by_direction_mₑ": {"along c": 0.41, "along a": 3.1, "along b": 21}, "hole_density_of_states_mass_mₑ": 4.9, "effective_density_of_valence_states_at_300_K_per_cm3": 2.7e+20, "valence_top_at": "near k = (0.47, 0, 0.5)", "distance_to_the_next_valence_band_eV": 0.0}, "structure": {"cell": {"a": 4.55, "b": 19.897, "c": 5.836}, "sites": [["Cs", "4c", 0, 0.0842, 0.25], ["Ag", "4c", 0, 0.2999, 0.25], ["Br", "4c", 0, 0.4324, 0.25], ["Br", "4c", 0, 0.7239, 0.25]], "relaxed_in": "r²SCAN+rVV10", "starting_structure": "a measured one from the Crystallography Open Database"}, "ground_state": {"method": "r²SCAN+rVV10", "program": "dft", "energy_above_hull_meV_per_atom": 0, "magnetic_order": "none"}, "notes_on_the_results": {"notes": ["Two bands meet at the valence top."]}, "run_times": {"this_property": ["r²SCAN+rVV10 single point with band energies, 2 runs (8 atoms, 36 k-points): 7 s (bands at 1 k-point) and 14 s (bands at 50 k-points) on 4 vCPUs (AMD EPYC).", "r²SCAN+rVV10 single point with band energies, 5 runs (8 atoms, 36 k-points): from 9 s (bands at 256 k-points) to 12 s (bands at 252 k-points) on 16 vCPUs (AMD EPYC), summing to 53 s.", "BoltzTraP2, band interpolation and Boltzmann transport (8 atoms, 3 bands, 723 irreducible k-points): 20 s on 4 vCPUs (AMD EPYC).", "Together these used 17 vCPU-minutes."]}}